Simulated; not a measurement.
{"series": "The ions of Fe(CO)ₙ(NO), in the gas", "what_changes": "the number of CO ligands, n", "about": "These values are gathered from the members' own records, and the series may have further members that aren't given here. A pair of members is compared in the methods that have both. The methods disagree on it if two put it in opposite orders, each by more than any stated margin, and it's otherwise too close to tell if one is within that margin. Signs are counted likewise. A percentage is null where the mean size is within the margin. Agreement between methods doesn't show that they're right.", "quantities": [{"quantity": "the vertical ionisation energy, in eV", "methods_and_checks": ["Single points in PySCF, in a triple-zeta basis with diffuse functions (quadruple zeta for CCSD(T)), on ωB97X-D3(BJ) structures, with a shared spin–orbit shift and, unless the value is vertical, zero-point energy. A member may never have been made. The check that follows covers only the members that are marked as within it. On 24 measured vertical ionisation energies of transition metals' compounds (d⁰ and d¹⁰ halides and oxides, metallocenes and two carbonyls), ωB97M-V is off by a mean of 0.22 eV (2.3%), which passes the limit of 5% that was set beforehand, as do its trends."], "members": [{"member": "Fe(NO)", "note": "The methods disagree on the spin of Fe(NO): the doublet is lower in ωB97M-V, by up to 0.10 eV. The relaxed Fe(NO) is taken as the quartet in every method. In ωB97M-V, Fe(NO)⁺ at the neutral's structure is a mixture of spins (⟨S²⟩ is 3.04, against 2.00 for a pure triplet), and no energy is corrected for that. Its own record has more doubts.", "ωB97M-V": 7.17, "PBE0-D3(BJ)": 7.37, "r²SCAN-D4": 7.34, "B2GP-PLYP-D3(BJ)": 7.38, "CCSD(T)": 7.21}, {"member": "Fe(CO)(NO)", "note": "In ωB97M-V, Fe(CO)(NO)⁺ at the neutral's structure is a mixture of spins (⟨S²⟩ is 2.89, against 2.00 for a pure triplet), and no energy is corrected for that. In B2GP-PLYP-D3(BJ), Fe(CO)(NO)⁺ at the neutral's structure slid away from the electronic state that it started in. Its own record has more doubts.", "ωB97M-V": 7.54, "PBE0-D3(BJ)": 7.61, "r²SCAN-D4": 7.75, "B2GP-PLYP-D3(BJ)": 7.47, "CCSD(T)": 7.48}, {"member": "Fe(CO)2(NO)", "note": "In ωB97M-V, Fe(CO)2(NO)⁺ at the neutral's structure is a mixture of spins (⟨S²⟩ is 2.86, against 2.00 for a pure triplet), and no energy is corrected for that. In ωB97M-V, Fe(CO)2(NO) is a mixture of spins (⟨S²⟩ is 1.94, against 0.75 for a pure doublet), and no energy is corrected for that.", "ωB97M-V": 7.64, "PBE0-D3(BJ)": 7.79, "r²SCAN-D4": 8.0, "B2GP-PLYP-D3(BJ)": 7.72, "CCSD(T)": 7.63}], "agreement": {"margin": 0.05, "all methods": {"on_each_member's_sign": {"agree": 3, "disagree": 0}, "on_each_pair's_order": {"agree": 3, "disagree": 0}}, "PBE0-D3(BJ) against ωB97M-V": {"on_each_member's_sign": {"agree": 3, "disagree": 0}, "on_each_pair's_order": {"agree": 3, "disagree": 0}, "mean_difference": 0.14, "mean_absolute_difference_as_percent_of_the_mean_size": 1.9, "mean_absolute_difference_in_changes_between_members_as_percent_of_their_mean_size": 27.7}, "r²SCAN-D4 against ωB97M-V": {"on_each_member's_sign": {"agree": 3, "disagree": 0}, "on_each_pair's_order": {"agree": 3, "disagree": 0}, "mean_difference": 0.247, "mean_absolute_difference_as_percent_of_the_mean_size": 3.3, "mean_absolute_difference_in_changes_between_members_as_percent_of_their_mean_size": 40.4}, "B2GP-PLYP-D3(BJ) against ωB97M-V": {"on_each_member's_sign": {"agree": 3, "disagree": 0}, "on_each_pair's_order": {"agree": 3, "disagree": 0}, "mean_difference": 0.0733, "mean_absolute_difference_as_percent_of_the_mean_size": 1.6, "mean_absolute_difference_in_changes_between_members_as_percent_of_their_mean_size": 59.6}, "CCSD(T) against ωB97M-V": {"on_each_member's_sign": {"agree": 3, "disagree": 0}, "on_each_pair's_order": {"agree": 3, "disagree": 0}, "mean_difference": -0.01, "mean_absolute_difference_as_percent_of_the_mean_size": 0.5, "mean_absolute_difference_in_changes_between_members_as_percent_of_their_mean_size": 21.3}}}, {"quantity": "the adiabatic ionisation energy, in eV", "methods_and_checks": ["Single points in PySCF, in a triple-zeta basis with diffuse functions (quadruple zeta for CCSD(T)), on ωB97X-D3(BJ) structures, with a shared spin–orbit shift and, unless the value is vertical, zero-point energy. A member may never have been made. Each ion has the lowest form that any start reached. Other isomers weren't searched for, and may lie lower. The check that follows covers only the members that are marked as within it. On 23 measured adiabatic ionisation energies of transition metals' compounds (small oxides, carbonyls, Cp compounds and three monofluorides), ωB97M-V is off by a mean of 0.22 eV (2.9%), which passes the limit of 5% that was set beforehand, as do its trends."], "members": [{"member": "Fe(NO)", "note": "The methods disagree on the spin of Fe(NO): the doublet is lower in ωB97M-V, by up to 0.10 eV. The relaxed Fe(NO) is taken as the quartet in every method. In ωB97M-V, Fe(NO) is a mixture of spins (⟨S²⟩ is 5.19, against 3.75 for a pure quartet), and no energy is corrected for that. Its own record has more doubts.", "ωB97M-V": 7.07, "PBE0-D3(BJ)": 7.24, "r²SCAN-D4": 7.17, "B2GP-PLYP-D3(BJ)": 7.27, "CCSD(T)": 7.04}, {"member": "Fe(CO)(NO)", "note": "The methods disagree on the spin of Fe(CO)(NO)⁺: the quintet is lower in B2GP-PLYP-D3(BJ), by up to 0.29 eV. The relaxed Fe(CO)(NO)⁺ is taken as the triplet in every method. In ωB97M-V, Fe(CO)(NO) is a mixture of spins (⟨S²⟩ is 2.26, against 0.75 for a pure doublet), and no energy is corrected for that. Its own record has more doubts.", "ωB97M-V": 7.12, "PBE0-D3(BJ)": 7.27, "r²SCAN-D4": 7.57, "B2GP-PLYP-D3(BJ)": 7.09, "CCSD(T)": 7.2}, {"member": "Fe(CO)2(NO)", "note": "In ωB97M-V, Fe(CO)2(NO) is a mixture of spins (⟨S²⟩ is 1.94, against 0.75 for a pure doublet), and no energy is corrected for that. In ωB97M-V, Fe(CO)2(NO)⁺ is a mixture of spins (⟨S²⟩ is 2.94, against 2.00 for a pure triplet), and no energy is corrected for that.", "ωB97M-V": 7.09, "PBE0-D3(BJ)": 7.28, "r²SCAN-D4": 7.69, "B2GP-PLYP-D3(BJ)": 7.19, "CCSD(T)": 7.2}], "agreement": {"margin": 0.05, "all methods": {"on_each_member's_sign": {"agree": 3, "disagree": 0}, "on_each_pair's_order": {"agree": 0, "disagree": 2, "too_close_to_tell": 1}}, "PBE0-D3(BJ) against ωB97M-V": {"on_each_member's_sign": {"agree": 3, "disagree": 0}, "on_each_pair's_order": {"agree": 0, "disagree": 0, "too_close_to_tell": 3}, "mean_difference": 0.17, "mean_absolute_difference_as_percent_of_the_mean_size": 2.4, "mean_absolute_difference_in_changes_between_members_as_percent_of_their_mean_size": null}, "r²SCAN-D4 against ωB97M-V": {"on_each_member's_sign": {"agree": 3, "disagree": 0}, "on_each_pair's_order": {"agree": 0, "disagree": 0, "too_close_to_tell": 3}, "mean_difference": 0.383, "mean_absolute_difference_as_percent_of_the_mean_size": 5.4, "mean_absolute_difference_in_changes_between_members_as_percent_of_their_mean_size": null}, "B2GP-PLYP-D3(BJ) against ωB97M-V": {"on_each_member's_sign": {"agree": 3, "disagree": 0}, "on_each_pair's_order": {"agree": 0, "disagree": 0, "too_close_to_tell": 3}, "mean_difference": 0.09, "mean_absolute_difference_as_percent_of_the_mean_size": 1.6, "mean_absolute_difference_in_changes_between_members_as_percent_of_their_mean_size": null}, "CCSD(T) against ωB97M-V": {"on_each_member's_sign": {"agree": 3, "disagree": 0}, "on_each_pair's_order": {"agree": 0, "disagree": 0, "too_close_to_tell": 3}, "mean_difference": 0.0533, "mean_absolute_difference_as_percent_of_the_mean_size": 1.0, "mean_absolute_difference_in_changes_between_members_as_percent_of_their_mean_size": null}}}, {"quantity": "the adiabatic electron affinity, in eV", "methods_and_checks": ["Single points in PySCF, in a triple-zeta basis with diffuse functions (quadruple zeta for CCSD(T)), on ωB97X-D3(BJ) structures, with a shared spin–orbit shift and, unless the value is vertical, zero-point energy. A member may never have been made. Each ion has the lowest form that any start reached. Other isomers weren't searched for, and may lie lower. The check that follows covers only the members that are marked as within it. On 36 measured adiabatic electron affinities of transition metals' compounds (mostly oxides and carbonyls, with only two halides), ωB97M-V is off by a mean of 0.20 eV (9.8%), which passes the limit of 12% that was set beforehand, as do its trends."], "members": [{"member": "Fe(NO)", "note": "The methods disagree on the spin of Fe(NO): the doublet is lower in ωB97M-V, by up to 0.10 eV. The relaxed Fe(NO) is taken as the quartet in every method. In ωB97M-V, Fe(NO) is a mixture of spins (⟨S²⟩ is 5.19, against 3.75 for a pure quartet), and no energy is corrected for that. Its own record has more doubts.", "ωB97M-V": 1.44, "PBE0-D3(BJ)": 1.23, "r²SCAN-D4": 1.29, "B2GP-PLYP-D3(BJ)": 1.32, "CCSD(T)": 1.45}, {"member": "Fe(CO)(NO)", "note": "In ωB97M-V, Fe(CO)(NO) is a mixture of spins (⟨S²⟩ is 2.26, against 0.75 for a pure doublet), and no energy is corrected for that. In ωB97M-V, Fe(CO)(NO)⁻ is a mixture of spins (⟨S²⟩ is 2.52, against 0.00 for a pure singlet), and no energy is corrected for that.", "ωB97M-V": 1.23, "PBE0-D3(BJ)": 1.23, "r²SCAN-D4": 1.05, "B2GP-PLYP-D3(BJ)": 1.56, "CCSD(T)": 1.32}, {"member": "Fe(CO)2(NO)", "note": "The methods disagree on the spin of Fe(CO)2(NO)⁻: the triplet is lower in r²SCAN-D4, by up to 0.06 eV. The relaxed Fe(CO)2(NO)⁻ is taken as the singlet in every method. In ωB97M-V, Fe(CO)2(NO) is a mixture of spins (⟨S²⟩ is 1.94, against 0.75 for a pure doublet), and no energy is corrected for that. Its own record has more doubts.", "ωB97M-V": 1.66, "PBE0-D3(BJ)": 1.83, "r²SCAN-D4": 2.02, "B2GP-PLYP-D3(BJ)": 1.9, "CCSD(T)": 1.84}], "agreement": {"margin": 0.05, "all methods": {"on_each_member's_sign": {"agree": 3, "disagree": 0}, "on_each_pair's_order": {"agree": 2, "disagree": 1}}, "PBE0-D3(BJ) against ωB97M-V": {"on_each_member's_sign": {"agree": 3, "disagree": 0}, "on_each_pair's_order": {"agree": 2, "disagree": 0, "too_close_to_tell": 1}, "mean_difference": -0.0133, "mean_absolute_difference_as_percent_of_the_mean_size": 8.8, "mean_absolute_difference_in_changes_between_members_as_percent_of_their_mean_size": 88.4}, "r²SCAN-D4 against ωB97M-V": {"on_each_member's_sign": {"agree": 3, "disagree": 0}, "on_each_pair's_order": {"agree": 3, "disagree": 0}, "mean_difference": 0.01, "mean_absolute_difference_as_percent_of_the_mean_size": 15.9, "mean_absolute_difference_in_changes_between_members_as_percent_of_their_mean_size": 125.6}, "B2GP-PLYP-D3(BJ) against ωB97M-V": {"on_each_member's_sign": {"agree": 3, "disagree": 0}, "on_each_pair's_order": {"agree": 2, "disagree": 1}, "mean_difference": 0.15, "mean_absolute_difference_as_percent_of_the_mean_size": 15.9, "mean_absolute_difference_in_changes_between_members_as_percent_of_their_mean_size": 104.7}, "CCSD(T) against ωB97M-V": {"on_each_member's_sign": {"agree": 3, "disagree": 0}, "on_each_pair's_order": {"agree": 3, "disagree": 0}, "mean_difference": 0.0933, "mean_absolute_difference_as_percent_of_the_mean_size": 6.5, "mean_absolute_difference_in_changes_between_members_as_percent_of_their_mean_size": 39.5}}}, {"quantity": "the peak of the total cross section for ionisation by electrons, in Å²", "methods_and_checks": ["The binary-encounter-Bethe (BEB) model, on PySCF's Hartree–Fock orbitals with its threshold moved to DFT's ionisation energy, or on G₀W₀'s levels from ωB97X-D3(BJ). Both have core potentials beyond Ne. On 1 measured peak cross section of a transition metal's compound, BEB on Hartree–Fock's levels is off by 0.30 Å² (2.0%), but that is too few to judge."], "members": [{"member": "Fe(NO)", "note": "The methods disagree on the spin of Fe(NO): the doublet is lower in ωB97M-V, by up to 0.10 eV. The relaxed Fe(NO) is taken as the quartet in every method. In ωB97M-V, Fe(NO) is a mixture of spins (⟨S²⟩ is 5.19, against 3.75 for a pure quartet), and no energy is corrected for that.", "BEB on Hartree–Fock's levels": 6.4, "BEB on G₀W₀'s levels": 7.43}, {"member": "Fe(CO)(NO)", "note": "In ωB97M-V, Fe(CO)(NO) is a mixture of spins (⟨S²⟩ is 2.26, against 0.75 for a pure doublet), and no energy is corrected for that.", "BEB on Hartree–Fock's levels": 8.51, "BEB on G₀W₀'s levels": 10.7}, {"member": "Fe(CO)2(NO)", "note": "In ωB97M-V, Fe(CO)2(NO) is a mixture of spins (⟨S²⟩ is 1.94, against 0.75 for a pure doublet), and no energy is corrected for that.", "BEB on Hartree–Fock's levels": 10.4, "BEB on G₀W₀'s levels": 13.4}], "agreement": {"BEB on G₀W₀'s levels against BEB on Hartree–Fock's levels": {"on_each_member's_sign": {"agree": 3, "disagree": 0}, "on_each_pair's_order": {"agree": 3, "disagree": 0}, "mean_difference": 2.07, "mean_absolute_difference_as_percent_of_the_mean_size": 24.6, "mean_absolute_difference_in_changes_between_members_as_percent_of_their_mean_size": 49.3}}}, {"quantity": "the mean static electronic polarisability, in Å³", "methods_and_checks": ["ωB97M-V without its VV10 term, in PySCF, with all electrons in x2c-TZVPPall and diffuse functions. The polarisability is the electronic part alone, from the dipole in small static fields. The check that follows covers only the members that are marked as within it. On 16 measured polarisabilities (of hydrides, halides, three metallocenes and OsO4), ωB97M-V is off by a mean of 0.31 Å³ (3.6%), which passes the limit of 6% that was set beforehand, as do its trends."], "members": [{"member": "Fe(NO)", "note": "The methods disagree on the spin of Fe(NO): the doublet is lower in ωB97M-V, by up to 0.10 eV. The relaxed Fe(NO) is taken as the quartet in every method. In ωB97M-V, Fe(NO) is a mixture of spins (⟨S²⟩ is 5.19, against 3.75 for a pure quartet), and no energy is corrected for that.", "ωB97M-V": 9.41}, {"member": "Fe(CO)(NO)", "note": "In ωB97M-V, Fe(CO)(NO) is a mixture of spins (⟨S²⟩ is 2.26, against 0.75 for a pure doublet), and no energy is corrected for that.", "ωB97M-V": 10.3}, {"member": "Fe(CO)2(NO)", "note": "In ωB97M-V, Fe(CO)2(NO) is a mixture of spins (⟨S²⟩ is 1.94, against 0.75 for a pure doublet), and no energy is corrected for that.", "ωB97M-V": 12.5}]}]}